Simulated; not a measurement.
{"subject": "Diffusion of one Pb adatom on Si(111), with one F on each top Si atom", "series": ["Adatoms on Si(111), with one F on each top Si atom, in which the adatom changes"], "substrate": "The cell has F₉H₉Si₅₄ and one adatom, in 11.53 × 11.53 Å at 120°, and is 25.6 Å high. The slab was cut from the bulk crystal, with 3 bilayers and an H-capped back. The lowest bilayer and its H are held. Its lattice constants are r²SCAN+rVV10's. The full, ordered layer is an idealised ending. The clean slab was relaxed in each semilocal method, also from one random shake, which found nothing lower by over 0.02 eV.", "method": {"r²SCAN+rVV10": "Plane-wave PAW in the DFT code, with a cutoff of 570 eV (the middle of a smooth one), 2 × 2 k-points centred on Γ, Gaussian smearing of 0.01 eV extrapolated to zero, and a dipole correction. Spin is collinear, with a free moment. Each site and saddle is converged to 0.03 eV/Å on DFT's own forces, and each saddle's DFT curvature along its path is negative or nearly zero, unless a doubt says otherwise. Forces had an SCF tolerance of 1e-6 eV an atom, which is looser than the default. Each energy had the default, and the program's search for lower electronic states.", "rev-vdW-DF2": "Converged in the same way in the same cell, with a cutoff of 510 eV. r²SCAN+rVV10's points didn't give its barriers, so it had a search of its own, from those paths.", "PBEsol": "Converged in the same way in the same cell, with a cutoff of 510 eV. r²SCAN+rVV10's points didn't give its barriers, so it had a search of its own, from those paths.", "HSE06+D3(BJ)": "Single points on r²SCAN+rVV10's structures, at 510 eV, with the search for lower electronic states. D3 has its published weights, under which its coefficients can jump along a path, so the barriers are HSE06's without it. Only each route's highest saddle was repeated.", "search": "The learned potential PET-MAD-S v1.6.0, corrected to this case's 49 r²SCAN+rVV10 points, proposed the structures. From 8 unlike places it found 5 sites and traced 11 paths between sites. Exchange with the surface's atoms isn't covered. Every energy here is DFT's, but which sites a saddle joins, and the stability of each point in other directions, rest on that corrected potential. Two uncorrected potentials also relaxed starts on and between the surface's caps. DFT tried 3 proposals of theirs, which gave no site under the lowest until then. Routes that stop at a minimum beneath the surface weren't sought.", "left_out": "The energies have no zero-point or thermal part, and no spin–orbit coupling. The cell is neutral, and the surface has no defects but those named."}, "known_errors": ["Against 87 measured barriers on flat faces, mostly of metals, r²SCAN+rVV10's median error is 26% (0.08 eV), more often too high than too low, which misses our mark of 20%. Between cases that share an adatom or a substrate and differ by over 0.1 eV, it has the right order in 169 of 186 pairs, with a mean error of 47% of the mean difference. The measurements have errors too, and those of different laboratories sometimes differ severalfold. Only 9 of them aren't on metals (Ge(001), Si(001), TiO2(110), graphene), and there the median error is 31% (0.09 eV), or 26% in PBEsol.", "Against 26 measured adsorption energies of metal atoms, nearly all on metals, r²SCAN+rVV10's median error is 26% (0.53 eV; always guessing the measured median gives 15%), and it binds too strongly in 21. That misses our mark of 10%.", "A harder search from other starts, begun on another potential, was made for 19 random cases of this sort (4 slower ones, on the less symmetric faces above all, had not ended, and may do worse). It changed 1 of 18 barriers by over 0.03 eV (+0.12 eV), and 3 more had a value in only one of the searches. Rearranged structures are only met by chance, and it met one over 0.1 eV below the usual search's lowest in 4 of those cases. In one its lowest site was 0.1 eV (3%) lower.", "Thicker or wider slabs of this sort weren't tried with an adatom."], "meanings": "An adsorption energy is from the clean slab and the free atom, and is negative where the atom binds. A barrier for hopping is the highest saddle on the lowest route that was found from the adatom's lowest site to a copy of it, less that site's energy. A structure counts as rearranged, and not as a site, if an atom of the slab has left its place, or if the adatom lies over 2 Å below where it would touch the slab from above (by covalent radii). The capping F isn't counted in that height, so a site may lie between the caps or under them. At a site no such F has come off the slab.", "doubts": ["Some of these results are doubtful; see the notes after them."], "energies_eV": {"barrier for hopping, in the easiest direction": {"r²SCAN+rVV10": 0.105, "PBEsol": 0.154, "HSE06": 0.087}, "adsorption energy": {"r²SCAN+rVV10": -1.048, "rev-vdW-DF2": -1.234, "PBEsol": -1.342, "HSE06+D3(BJ)": -1.123}}, "not_found": ["The barrier for hopping in the easiest direction isn't given in rev-vdW-DF2, as its search lost a lower site."], "agreement_between_methods": ["The barrier for hopping spans 0.067 eV among these 3 methods, or 58% of their mean size.", "The adsorption energy spans 0.294 eV among these 4 methods, or 25% of their mean size.", "They agree on the sign of each energy that more than one of them gives."], "routes_in_r²SCAN+rVV10": {"barrier for hopping, in the easiest direction": "Routes of this height span the whole plane. On the corrected potential one of them has 6 moves, of 1.5, 0.2, 0.5, 0.5, 0.2 and 1.5 Å, and advances by (1.9, 3.3) Å. A move of under 0.3 Å is the surface's own rearrangement, such as a dimer's flip."}, "sites_and_saddles_in_r²SCAN+rVV10": {"lowest site": {"nearest_neighbours_A": "2 F at 2.51, 1 Si at 2.75", "height_over_the_clean_slab's_outermost_atom_A": 0.97, "most_displaced_atom_of_the_slab": "F, by 1.39 Å, with its neighbours 1 Si at 1.71 Å", "adatom's_Hirshfeld_moment_muB": 0.0, "highest_filled_and_lowest_empty_level_at_the_sampled_k_points_from_the_vacuum_eV": {"r²SCAN+rVV10": [-5.0, -4.19], "HSE06+D3(BJ)": [-5.28, -4.02]}, "atoms_around_the_adatom_A": "Pb 0.00 0.00 0.00; F 0.55 2.20 -1.06; F 2.19 -0.62 -1.06; Si -1.46 -0.84 -2.17; F -2.48 -1.43 -0.94; Si 0.41 0.24 -3.49; Si 2.41 -0.70 -2.73; Si 0.60 2.44 -2.73; F 0.66 -3.99 -0.95; F -3.12 2.57 -0.95"}, "saddle of the hop": {"energy_over_the_lowest_site_eV": 0.105, "nearest_neighbours_A": "1 F at 2.50, 1 Si at 2.70", "height_over_the_clean_slab's_outermost_atom_A": 1.0, "most_displaced_atom_of_the_slab": "F, by 1.31 Å, with its neighbours 1 Si at 1.76 Å", "adatom's_Hirshfeld_moment_muB": 0.0, "highest_filled_and_lowest_empty_level_at_the_sampled_k_points_from_the_vacuum_eV": {"r²SCAN+rVV10": [-5.03, -4.3], "HSE06+D3(BJ)": [-5.31, -4.11]}, "adatom's_rough_share_of_the_motion_along_the_path": 0.89, "atoms_around_the_adatom_A": "Pb 0.00 0.00 0.00; F 2.25 0.03 -1.09; Si -1.42 -0.09 -2.29; F -2.46 -0.59 -0.96; F 0.57 2.94 -1.05; F 0.61 -3.03 -0.99; Si 0.43 1.00 -3.50; Si 2.43 0.03 -2.76; Si 0.59 3.18 -2.67"}, "other site 1": {"energy_over_the_lowest_site_eV": 0.026, "nearest_neighbours_A": "1 F at 2.57, 1 F at 2.58, 1 F at 2.66, 1 Si at 2.73", "height_over_the_clean_slab's_outermost_atom_A": 0.98, "most_displaced_atom_of_the_slab": "F, by 1.28 Å, with its neighbours 1 Si at 1.77 Å", "adatom's_Hirshfeld_moment_muB": 0.0, "highest_filled_and_lowest_empty_level_at_the_sampled_k_points_from_the_vacuum_eV": {"r²SCAN+rVV10": [-5.03, -4.17]}, "atoms_around_the_adatom_A": "Pb 0.00 0.00 0.00; F 2.26 0.67 -1.03; F 0.54 -2.31 -1.00; F -2.49 0.18 -0.92; Si -1.42 0.62 -2.25; Si 2.40 0.75 -2.70; Si 0.55 -2.55 -2.66; Si 0.41 1.76 -3.41; Si -1.36 -1.44 -3.38; F 0.56 3.88 -1.02"}, "other site 2": {"energy_over_the_lowest_site_eV": 0.076, "nearest_neighbours_A": "2 F at 2.55, 1 F at 2.56, 3 Si at 3.28, 1 Si at 3.81, 2 Si at 3.82", "height_over_the_clean_slab's_outermost_atom_A": 0.76, "most_displaced_atom_of_the_slab": "F, by 0.23 Å", "adatom's_Hirshfeld_moment_muB": 0.0, "highest_filled_and_lowest_empty_level_at_the_sampled_k_points_from_the_vacuum_eV": {"r²SCAN+rVV10": [-4.71, -4.34]}, "atoms_around_the_adatom_A": "Pb 0.00 0.00 0.00; F 2.12 1.22 -0.75; F -2.12 1.22 -0.74; F 0.00 -2.44 -0.74; Si 1.93 1.11 -2.40; Si -1.93 1.11 -2.40; Si 0.00 -2.23 -2.40; Si 0.00 2.21 -3.11; Si 1.91 -1.11 -3.11; Si -1.91 -1.11 -3.11"}}, "in_the_other_searches": {"rev-vdW-DF2": {"lowest site": {"nearest_neighbours_A": "1 F at 2.55, 1 F at 2.62, 1 F at 2.68, 1 Si at 2.72", "size_of_the_adatom's_moment_muB": 0.0}, "saddle of the easiest hop": {"nearest_neighbours_A": "2 F at 2.58, 1 F at 2.59, 1 Si at 3.06, 2 Si at 3.44", "size_of_the_adatom's_moment_muB": 0.0}}, "PBEsol": {"lowest site": {"nearest_neighbours_A": "3 F at 2.51, 3 Si at 3.23, 3 Si at 3.75", "size_of_the_adatom's_moment_muB": 0.0}, "saddle of the easiest hop": {"nearest_neighbours_A": "1 F at 2.45, 1 Si at 2.70", "size_of_the_adatom's_moment_muB": 0.0}}}, "clean_surface": {"band_edges_on_a_Γ_centred_3x3_mesh_from_the_vacuum_eV": {"r²SCAN+rVV10": [-6.69, -5.53], "HSE06+D3(BJ)": [-7.07, -5.48]}, "the_same_at_the_k_points_of_the_adatom's_runs,_which_can_miss_the_edges": {"r²SCAN+rVV10": [-6.69, -5.53], "HSE06+D3(BJ)": [-7.07, -5.47]}}, "free_atom": {"moment_muB": {"r²SCAN+rVV10": 2.0, "rev-vdW-DF2": 2.0, "PBEsol": 2.0, "HSE06+D3(BJ)": 2.0}, "has_fractional_occupations_in": ["rev-vdW-DF2", "PBEsol"]}, "notes_on_the_results": {"doubts": ["The search met a structure in which the atom has gone beneath the surface, or displaced or reacted with its atoms, and which is 0.53 eV lower in rev-vdW-DF2. So any barriers are those of a metastable adatom, and the barrier to that structure, which wasn't calculated, may be lower.", "In rev-vdW-DF2 a path between sites that is lower than the hop leads down into a rearranged structure, on the corrected potential. It wasn't counted as a hop, so the atom may well sink or react before it hops, and no rates are given."]}, "run_times": ["r²SCAN+rVV10 relaxation of a clean slab (72 atoms): 74 s on 16 vCPUs (AMD EPYC).", "search for sites and paths on the learned potential PET-MAD-S v1.6.0 (73 atoms): 145 s on 8 vCPUs (Intel Xeon).", "r²SCAN+rVV10 single points that steer the search in the DFT code, 12 runs (73 atoms): 11 to 75 s each on one H100.", "search for sites and paths on the learned potential PET-MAD-S v1.6.0, corrected to the DFT points so far, 9 runs (73 atoms): 189 to 982 s each on 8 vCPUs (AMD EPYC, Intel Xeon).", "r²SCAN+rVV10 points that settle a minimum, and its search for lower states, in the DFT code, 4 runs (73 atoms): 41 to 55 s each on one H100.", "r²SCAN+rVV10 points that settle a saddle, and its search for lower states, in the DFT code, 4 runs (73 atoms): 44 to 124 s each on one H100.", "search for sites between the caps, on the learned potential PET-MAD-S v1.6.0 (73 atoms): 84 s on 16 vCPUs (Intel Xeon).", "search for sites between the caps, on the learned potential PET-OMat-S v1.0.0 (73 atoms): 56 s on 16 vCPUs (AMD EPYC).", "r²SCAN+rVV10 single point of a clean slab, with the search for lower states, in the DFT code (72 atoms): 52 s on 16 vCPUs (AMD EPYC).", "r²SCAN+rVV10 states of a free atom in the DFT code (1 atoms): 298 s on 8 vCPUs (AMD EPYC).", "r²SCAN+rVV10 single point of a clean slab, for its band edges, in the DFT code (72 atoms): 9 s on one H200.", "r²SCAN+rVV10 single points for the adatom's vibrations in the DFT code, 2 runs (73 atoms): 18 to 22 s each on one H100.", "rev-vdW-DF2 relaxation of a clean slab, 2 runs (72 atoms): 16 to 64 s each on 16 vCPUs (AMD EPYC).", "rev-vdW-DF2 single point of a clean slab, with the search for lower states, in the DFT code (72 atoms): 41 s on 16 vCPUs (AMD EPYC).", "rev-vdW-DF2 states of a free atom in the DFT code (1 atoms): 73 s on 8 vCPUs (AMD EPYC).", "rev-vdW-DF2 points that settle a minimum, and its search for lower states, in the DFT code, 4 runs (73 atoms): 30 to 56 s each on one H100.", "rev-vdW-DF2 points that settle a saddle, and its search for lower states, in the DFT code, 5 runs (73 atoms): 32 to 53 s each on one H100.", "rev-vdW-DF2 single points that steer the search in the DFT code, 2 runs (73 atoms): 18 to 38 s each on one H100.", "PBEsol relaxation of a clean slab, 2 runs (72 atoms): 12 to 57 s each on 16 vCPUs (AMD EPYC).", "PBEsol single point of a clean slab, with the search for lower states, in the DFT code (72 atoms): 44 s on 16 vCPUs (AMD EPYC).", "PBEsol states of a free atom in the DFT code (1 atoms): 90 s on 8 vCPUs (AMD EPYC).", "PBEsol points that settle a minimum, and its search for lower states, in the DFT code, 3 runs (73 atoms): 25 to 35 s each on one H100.", "PBEsol points that settle a saddle, and its search for lower states, in the DFT code, 4 runs (73 atoms): 28 to 66 s each on one H100.", "PBEsol single points that steer the search in the DFT code (73 atoms): 16 s on one H100.", "HSE06+D3(BJ) single point of a clean slab, with the search for lower states, in the DFT code (72 atoms): 25 s on one H200.", "HSE06+D3(BJ) states of a free atom in the DFT code (1 atoms): 177 s on 8 vCPUs (AMD EPYC).", "HSE06+D3(BJ) single point of a clean slab, for its band edges, in the DFT code (72 atoms): 13 s on one H200.", "HSE06+D3(BJ) single points, with the search for lower states, in the DFT code (73 atoms): 34 s on one H100."]}